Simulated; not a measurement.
{"formula": "Ba3Cu2Sn7", "space_group": "Cmmm", "property": "Bader charges", "method": {"name": "r²SCAN, with Bader's analysis of the density", "program": "our DFT code", "known_error": "In our tests on over 100 crystals, our DFT code's and VASP's mean charges of an element differed by 0.01 e in the median, and by about 0.3 e at most, in perchlorates, where our DFT code's match a calculation with all the electrons."}, "notes": ["Sites are numbered by element in the order of the structure's list, and are given only where an element's atoms differ by 0.05 e or more.", "A Bader charge is not an oxidation state: in a salt it's usually smaller, and in an alloy it also counts how the atoms share the space.", "Our own script averages the atoms' charges, and gives any maximum of the density on a bond between two like atoms of a non-metal or metalloid to those atoms.", "Electrons between the atoms, as in an electride, count as an atom's unless the density has a maximum there.", "The values leave out spin–orbit coupling."], "values": {"mean_charges_e": {"Ba": 1.18, "Cu": -0.35, "Sn": -0.41}, "charges_of_unlike_sites_e": {"Ba1": 1.1, "Ba2": 1.23, "Sn1": -0.24, "Sn2": -0.69, "Sn3": -0.33, "Sn4": -0.29}, "mean_basin_volumes_Å3": {"Ba": 27.1, "Cu": 18.7, "Sn": 31.9}}, "structure": {"cell": {"a": 4.77, "b": 29.089, "c": 4.927}, "sites": [["Ba", "2a", 0, 0, 0], ["Ba", "4j", 0, 0.3174, 0.5], ["Cu", "4i", 0, 0.1296, 0], ["Sn", "2c", 0.5, 0, 0.5], ["Sn", "4i", 0, 0.2208, 0], ["Sn", "4i", 0, 0.4118, 0], ["Sn", "4j", 0, 0.0867, 0.5]], "relaxed_in": "r²SCAN", "starting_structure": "a calculated one from the Alexandria database"}, "ground_state": {"method": "r²SCAN", "program": "our DFT code", "energy_above_hull_meV_per_atom": 89, "magnetic_order": "none"}, "run_times": {"this_property": ["Our DFT code, r²SCAN single point with Bader charges (12 atoms, 384 k-points): 23 s on 16 vCPUs (Intel Xeon)."]}}